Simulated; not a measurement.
{"formula": "CuCl2", "space_group": "C2/m", "property": "magnetic ground state among collinear orders", "method": {"name": "r²SCAN+U+rVV10 (U = 3 eV on Cu)", "program": "dft", "known_error": "It can choose the wrong order, or give one to a crystal that really has none, and on three antiferromagnets of divalent Cu in our tests, r²SCAN with a U made the strongest coupling 1.3 to 1.9 times the measured one. Its competing phases and elements may have used one too. Put on one zero, their energies agreed within 0.13 meV per atom in nine of ten, but about one magnetic run in fifty ended in another state."}, "notes": ["The moments are spins alone, and a site's is that within a sphere whose radius is about 0.4 of its atom's shortest bond.", "In our tests on five chlorides and bromides, the gap in r²SCAN with a U was up to 1.5 eV too narrow."], "caution": "Some of these results are doubtful; see the notes after them.", "structure": {"cell": {"a": 6.709, "b": 3.296, "c": 6.517, "beta": 118.4}, "sites": [["Cu", "2a", 0, 0, 0], ["Cl", "4i", 0.2709, 0, 0.7628]], "relaxed_in": "r²SCAN+U+rVV10 (U = 3 eV on Cu)", "starting_structure": "a measured one from the Crystallography Open Database"}, "values": {"magnetic_order": "antiferromagnetic", "kind_of_order_is_decided_in_this_method": true, "net_moment_μB_per_formula_unit": 0.0, "site_moments_μB": {"Cu": [0.58, -0.58], "Cl": [0.16, -0.16, 0.0]}, "list_of_orders": [{"order": "the ground state's order (spins opposed in half of the Cu–Cu pairs at 3.31 Å, 3/4 at 3.73 Å and 1/4 at 5.98 Å)", "energy_meV_per_magnetic_atom": -7.1}, {"order": "spins opposed in half of the Cu–Cu pairs at 3.31 Å, 1/4 at 3.73 Å and half at 5.98 Å", "energy_meV_per_magnetic_atom": -6.8}, {"order": "spins opposed in half of the Cu–Cu pairs at 3.31 Å, 1/4 at 3.73 Å and 3/4 at 5.98 Å", "energy_meV_per_magnetic_atom": -6.7}, {"order": "spins opposed in none of the Cu–Cu pairs at 3.31 Å, all at 3.73 Å and half at 5.98 Å", "energy_meV_per_magnetic_atom": -3.9}, {"order": "parallel spins", "energy_meV_per_magnetic_atom": 0}, {"order": "spins opposed in all of the Cu–Cu pairs at 3.31 Å, half at 3.73 Å and half at 5.98 Å", "energy_meV_per_magnetic_atom": 13.1}]}, "measured": ["The measured magnetic order is antiferromagnetic, a spin spiral along the 3.3 Å axis, at 2 K, by neutron diffraction, on a powder (Banks et al., arXiv:0904.2929, 2009).", "The measured ordered moment of its Cu atoms is 0.5 μB, at 2 K, by neutron diffraction, on a powder (Banks et al., arXiv:0904.2929, 2009).", "A real order can be non-collinear, or repeat over a longer distance than any of the few arrangements that are calculated.", "An ordered moment that is measured by neutrons includes the orbital part, and in an antiferromagnet is lowered by zero-point fluctuations of the spins, while a calculated one is the spin within a sphere."], "ground_state": {"method": "r²SCAN+U+rVV10", "program": "dft", "energy_above_hull_meV_per_atom": 0}, "notes_on_the_results": {"notes": ["By their coarse meshes of k-points, the list's energies can be several meV off.", "Learned potentials relaxed some other structures of this formula and put them higher, and DFT didn't calculate them, so one may still be lower.", "Spins are opposed in half of the Cu–Cu pairs at 3.30 Å and in 3/4 at 3.74 Å.", "This is the lowest state found from ten collinear starts. The list's distances and energies, per Cu, are from rougher runs with fewer k-points, on the structure relaxed from parallel spins. With the two compared states relaxed and with the full k-points, this state lies 7.6 meV per Cu below parallel spins. The list leaves out further states, from −3.7 up.", "By our own fit to the orders' energies, the couplings compete. So a non-collinear order, which this search leaves out, may be lower.", "The electrons with a U may settle in several states, and this is the lowest that a search found in this cell."]}}